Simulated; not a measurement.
{"formula": "Rh2S3", "space_group": "Pbcn", "property": "the gap in a hybrid whose exact exchange follows the crystal's screening at every distance", "method": {"name": "a range-separated dielectric-dependent hybrid, starting from the crystal as relaxed in r²SCAN", "program": "dft", "run_in": "DD-RSH-CAM with spin–orbit coupling", "in_general": "DD-RSH-CAM (Chen et al., 2018, Phys. Rev. Materials 2, 073803) has full exact exchange at short range, and at long range a share 1/ε∞, by r²SCAN. Elements beyond Ni bring spin–orbit coupling, except beside some lanthanides. Zero-point motion is omitted. On 37 semiconductors without O or Cu, at measured cells, its mean error was 0.16 eV, and plain HSE06's 0.22. Many oxides' gaps are 0.5 to 1 eV too wide. The DFT code gives the permittivity, the screening and the levels. Our own scripts fit the range, and find the band edges, taking levels between the k-mesh's points from a like hybrid of shorter range.", "caveats": ["Where a band edge is made of d levels whose shell isn't full, DD-RSH-CAM's gap can be far too wide: by 1 to 3 eV in the monoxides from MnO to NiO (Liu et al., 2020, J. Phys.: Condens. Matter 32, 015502). In our tests it is 0.7 eV too wide in TiO₂, whose shell is empty, and in LiCoO₂, whose cobalt has no moment, it is 6.5 eV where HSE06 gives 4.2."]}, "notes": ["The DFT code calculated the crystal as relaxed in r²SCAN, with no atom moved, and made its orbitals self-consistent in the dielectric-dependent hybrid DD-RSH-CAM. Here its share of exact exchange falls from 100% at short range to 4.9% at long range, and the rest is PBE's. The share is half way down when two electrons are 0.33 Å apart.", "Where a band edge is made of d levels whose shell isn't full, DD-RSH-CAM's gap can be far too wide: by 1 to 3 eV in the monoxides from MnO to NiO (Liu et al., 2020, J. Phys.: Condens. Matter 32, 015502). In our tests it is 0.7 eV too wide in TiO₂, whose shell is empty, and in LiCoO₂, whose cobalt has no moment, it is 6.5 eV where HSE06 gives 4.2."], "values": {"band_gap_by_DD-RSH-CAM_in_eV": 0.98, "excess_of_the_least_direct_gap_over_the_band_gap_by_DD-RSH-CAM_in_eV": 0, "electronic_permittivity_by_r²SCAN": 20.57, "inverse_range_of_the_screening_in_Å⁻¹": 1.43}, "structure": {"cell": {"a": 8.513, "b": 6.005, "c": 6.163}, "sites": [["Rh", "8d", 0.1064, 0.2487, 0.0327], ["S", "4c", 0, 0.548, 0.25], ["S", "8d", 0.1515, 0.1092, 0.3935]], "relaxed_in": "r²SCAN", "starting_structure": "a measured one from the Crystallography Open Database"}, "notes_on_the_results": {"notes": ["The share at long range is the inverse of the electronic permittivity, which by perturbation theory in r²SCAN is 20.6, the mean of the principal values 19.5, 20.7 and 21.5.", "The inverse range, μ = 1.43 Å⁻¹, is fitted to the screening, as calculated at 1310 wavevectors in the random-phase approximation on r²SCAN's bands.", "Band gap in DD-RSH-CAM, with spin–orbit coupling: 0.98 eV, direct, at Γ. Without the coupling the band gap is the same. The change that the coupling makes was found on a coarser k-mesh."]}, "run_times": {"this_calculation": ["r²SCAN DFPT permittivity and Born charges with their ground state (20 atoms, 108 k-points, 384-point k-mesh for the field's response in a reduced basis): 12 min on 16 vCPUs (Intel Xeon).", "RPA@r²SCAN dielectric matrix at one q-point with its ground state (20 atoms, 2 k-points, 1,314 empty bands, 150 eV screening cutoff): 47 s on 16 vCPUs (Intel Xeon).", "DD-RSH-CAM single point, 4 runs (20 atoms): from 65 s (3×3×3 k-mesh) to 4.4 min (64 k-points) on 16 vCPUs, summing to 10 min.", "DD-RSH-CAM's screened stand-in single point with band energies, 2 runs (20 atoms): 2.0 min (3×3×3 k-mesh, bands at 5 k-points) and 4.5 min (64 k-points, bands at 1 k-point) on 16 vCPUs (Intel Xeon).", "r²SCAN+SOC single point with band energies (20 atoms, 36 k-points, with a search for the band edges over many further k-points): 14 min on 16 vCPUs (Intel Xeon).", "DD-RSH-CAM+SOC single point (20 atoms, 3×3×3 k-mesh): 13 min on 16 vCPUs (Intel Xeon).", "DD-RSH-CAM's screened stand-in+SOC single point with band energies (20 atoms, 3×3×3 k-mesh, bands at 1 k-point): 9.3 min on 16 vCPUs (AMD EPYC).", "Together these used 17 vCPU-hours."]}}